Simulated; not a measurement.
{"series": "Ions by the loss of Br from ZrBr2X, in the gas", "what_changes": "the ligand X", "about": "These values are gathered from the members' own records, and the series may have further members that aren't given here. A pair of members is compared in the methods that have both. The methods disagree on it if two put it in opposite orders, each by more than any stated margin, and it's otherwise too close to tell if one is within that margin. Signs are counted likewise. A percentage is null where the mean size is within the margin. Agreement between methods doesn't show that they're right.", "quantities": [{"quantity": "the threshold at 0 K of dissociative attachment, with the electron on what is lost, in eV", "methods_and_checks": ["A threshold is the least energy that an electron has to bring for the parts at rest, with no barrier or resonance calculated, and a negative one means that the step gives out energy. Single points in PySCF, in a triple-zeta basis with diffuse functions (quadruple zeta for CCSD(T)), on ωB97X-D3(BJ) structures, with a shared spin–orbit shift and, unless the value is vertical, zero-point energy. A member may never have been made. Each ion has the lowest form that any start reached. Other isomers weren't searched for, and may lie lower. Thresholds of attachment aren't checked against measurements."], "members": [{"member": "e⁻ + ZrCpBr2 → ZrCpBr + Br⁻ (X = Cp)", "ωB97M-V": 1.19, "PBE0-D3(BJ)": 1.16, "r²SCAN-D4": 1.14, "B2GP-PLYP-D3(BJ)": 1.31, "CCSD(T)": 1.22}, {"member": "e⁻ + ZrClBr2 → ZrClBr + Br⁻ (X = Cl)", "ωB97M-V": 1.27, "PBE0-D3(BJ)": 1.29, "r²SCAN-D4": 1.31, "B2GP-PLYP-D3(BJ)": 1.41, "CCSD(T)": 1.33}, {"member": "e⁻ + ZrBr3 → ZrBr2 + Br⁻ (X = Br)", "ωB97M-V": 1.25, "PBE0-D3(BJ)": 1.28, "r²SCAN-D4": 1.29, "B2GP-PLYP-D3(BJ)": 1.41, "CCSD(T)": 1.31}], "agreement": {"margin": 0.05, "all methods": {"on_each_member's_sign": {"agree": 3, "disagree": 0}, "on_each_pair's_order": {"agree": 2, "disagree": 0, "too_close_to_tell": 1}}, "PBE0-D3(BJ) against ωB97M-V": {"on_each_member's_sign": {"agree": 3, "disagree": 0}, "on_each_pair's_order": {"agree": 2, "disagree": 0, "too_close_to_tell": 1}, "mean_difference": 0.00667, "mean_absolute_difference_as_percent_of_the_mean_size": 2.2, "mean_absolute_difference_in_changes_between_members_as_percent_of_their_mean_size": 75.0}, "r²SCAN-D4 against ωB97M-V": {"on_each_member's_sign": {"agree": 3, "disagree": 0}, "on_each_pair's_order": {"agree": 2, "disagree": 0, "too_close_to_tell": 1}, "mean_difference": 0.01, "mean_absolute_difference_as_percent_of_the_mean_size": 3.5, "mean_absolute_difference_in_changes_between_members_as_percent_of_their_mean_size": 112.5}, "B2GP-PLYP-D3(BJ) against ωB97M-V": {"on_each_member's_sign": {"agree": 3, "disagree": 0}, "on_each_pair's_order": {"agree": 2, "disagree": 0, "too_close_to_tell": 1}, "mean_difference": 0.14, "mean_absolute_difference_as_percent_of_the_mean_size": 11.3, "mean_absolute_difference_in_changes_between_members_as_percent_of_their_mean_size": 50.0}, "CCSD(T) against ωB97M-V": {"on_each_member's_sign": {"agree": 3, "disagree": 0}, "on_each_pair's_order": {"agree": 2, "disagree": 0, "too_close_to_tell": 1}, "mean_difference": 0.05, "mean_absolute_difference_as_percent_of_the_mean_size": 4.0, "mean_absolute_difference_in_changes_between_members_as_percent_of_their_mean_size": 37.5}}}, {"quantity": "the threshold at 0 K of dissociative ionisation, in eV", "methods_and_checks": ["A threshold is the least energy that an electron has to bring for the parts at rest, with no barrier or resonance calculated, and a negative one means that the step gives out energy. Single points in PySCF, in a triple-zeta basis with diffuse functions (quadruple zeta for CCSD(T)), on ωB97X-D3(BJ) structures, with a shared spin–orbit shift and, unless the value is vertical, zero-point energy. A member may never have been made. Each ion has the lowest form that any start reached. Other isomers weren't searched for, and may lie lower. The check that follows covers only the members that are marked as within it. On 16 measured thresholds of dissociative ionisation (of halomethanes, three hydrides and three carbonyls), ωB97M-V is off by a mean of 0.25 eV (2.1%), which passes the limit of 3% that was set beforehand, as do its trends."], "members": [{"member": "e⁻ + ZrCpBr2 → ZrCpBr⁺ + Br + 2 e⁻ (X = Cp)", "ωB97M-V": 10.66, "PBE0-D3(BJ)": 10.75, "r²SCAN-D4": 10.9, "B2GP-PLYP-D3(BJ)": 10.88, "CCSD(T)": 10.89}, {"member": "e⁻ + ZrClBr2 → ZrClBr⁺ + Br + 2 e⁻ (X = Cl)", "ωB97M-V": 11.67, "PBE0-D3(BJ)": 11.72, "r²SCAN-D4": 11.78, "B2GP-PLYP-D3(BJ)": 11.82, "CCSD(T)": 11.8}, {"member": "e⁻ + ZrBr3 → ZrBr2⁺ + Br + 2 e⁻ (X = Br)", "ωB97M-V": 11.63, "PBE0-D3(BJ)": 11.66, "r²SCAN-D4": 11.72, "B2GP-PLYP-D3(BJ)": 11.75, "CCSD(T)": 11.75}], "agreement": {"margin": 0.05, "all methods": {"on_each_member's_sign": {"agree": 3, "disagree": 0}, "on_each_pair's_order": {"agree": 2, "disagree": 0, "too_close_to_tell": 1}}, "PBE0-D3(BJ) against ωB97M-V": {"on_each_member's_sign": {"agree": 3, "disagree": 0}, "on_each_pair's_order": {"agree": 2, "disagree": 0, "too_close_to_tell": 1}, "mean_difference": 0.0567, "mean_absolute_difference_as_percent_of_the_mean_size": 0.5, "mean_absolute_difference_in_changes_between_members_as_percent_of_their_mean_size": 5.9}, "r²SCAN-D4 against ωB97M-V": {"on_each_member's_sign": {"agree": 3, "disagree": 0}, "on_each_pair's_order": {"agree": 2, "disagree": 0, "too_close_to_tell": 1}, "mean_difference": 0.147, "mean_absolute_difference_as_percent_of_the_mean_size": 1.3, "mean_absolute_difference_in_changes_between_members_as_percent_of_their_mean_size": 14.9}, "B2GP-PLYP-D3(BJ) against ωB97M-V": {"on_each_member's_sign": {"agree": 3, "disagree": 0}, "on_each_pair's_order": {"agree": 2, "disagree": 0, "too_close_to_tell": 1}, "mean_difference": 0.163, "mean_absolute_difference_as_percent_of_the_mean_size": 1.4, "mean_absolute_difference_in_changes_between_members_as_percent_of_their_mean_size": 9.9}, "CCSD(T) against ωB97M-V": {"on_each_member's_sign": {"agree": 3, "disagree": 0}, "on_each_pair's_order": {"agree": 2, "disagree": 0, "too_close_to_tell": 1}, "mean_difference": 0.16, "mean_absolute_difference_as_percent_of_the_mean_size": 1.4, "mean_absolute_difference_in_changes_between_members_as_percent_of_their_mean_size": 10.9}}}, {"quantity": "the threshold at 0 K of dissociative attachment, with the electron on what remains, in eV", "methods_and_checks": ["A threshold is the least energy that an electron has to bring for the parts at rest, with no barrier or resonance calculated, and a negative one means that the step gives out energy. Single points in PySCF, in a triple-zeta basis with diffuse functions (quadruple zeta for CCSD(T)), on ωB97X-D3(BJ) structures, with a shared spin–orbit shift and, unless the value is vertical, zero-point energy. A member may never have been made. Each ion has the lowest form that any start reached. Other isomers weren't searched for, and may lie lower. Thresholds of attachment aren't checked against measurements."], "members": [{"member": "e⁻ + ZrCpBr2 → ZrCpBr⁻ + Br (X = Cp)", "note": "The doublet of ZrCpBr⁻ lies too close to its quartet to be sure of its spin.", "ωB97M-V": 3.67, "PBE0-D3(BJ)": 3.51, "r²SCAN-D4": 3.51, "B2GP-PLYP-D3(BJ)": 3.77, "CCSD(T)": 3.62}, {"member": "e⁻ + ZrClBr2 → ZrClBr⁻ + Br (X = Cl)", "note": "The methods disagree on the spin of ZrClBr⁻: the quartet is lower in PBE0-D3(BJ), by up to 0.02 eV. The relaxed ZrClBr⁻ is taken as the doublet in every method.", "ωB97M-V": 2.9, "PBE0-D3(BJ)": 3.25, "r²SCAN-D4": 3.26, "B2GP-PLYP-D3(BJ)": 3.15, "CCSD(T)": 2.97}, {"member": "e⁻ + ZrBr3 → ZrBr2⁻ + Br (X = Br)", "note": "The methods disagree on the spin of ZrBr2⁻: the quartet is lower in PBE0-D3(BJ) and r²SCAN-D4, by up to 0.22 eV. The relaxed ZrBr2⁻ is taken as the doublet in every method.", "ωB97M-V": 2.84, "PBE0-D3(BJ)": 3.2, "r²SCAN-D4": 3.43, "B2GP-PLYP-D3(BJ)": 3.11, "CCSD(T)": 2.92}], "agreement": {"margin": 0.05, "all methods": {"on_each_member's_sign": {"agree": 3, "disagree": 0}, "on_each_pair's_order": {"agree": 2, "disagree": 1}}, "PBE0-D3(BJ) against ωB97M-V": {"on_each_member's_sign": {"agree": 3, "disagree": 0}, "on_each_pair's_order": {"agree": 2, "disagree": 0, "too_close_to_tell": 1}, "mean_difference": 0.183, "mean_absolute_difference_as_percent_of_the_mean_size": 9.2, "mean_absolute_difference_in_changes_between_members_as_percent_of_their_mean_size": 62.7}, "r²SCAN-D4 against ωB97M-V": {"on_each_member's_sign": {"agree": 3, "disagree": 0}, "on_each_pair's_order": {"agree": 2, "disagree": 1}, "mean_difference": 0.263, "mean_absolute_difference_as_percent_of_the_mean_size": 11.8, "mean_absolute_difference_in_changes_between_members_as_percent_of_their_mean_size": 90.4}, "B2GP-PLYP-D3(BJ) against ωB97M-V": {"on_each_member's_sign": {"agree": 3, "disagree": 0}, "on_each_pair's_order": {"agree": 2, "disagree": 0, "too_close_to_tell": 1}, "mean_difference": 0.207, "mean_absolute_difference_as_percent_of_the_mean_size": 6.6, "mean_absolute_difference_in_changes_between_members_as_percent_of_their_mean_size": 20.5}, "CCSD(T) against ωB97M-V": {"on_each_member's_sign": {"agree": 3, "disagree": 0}, "on_each_pair's_order": {"agree": 2, "disagree": 0, "too_close_to_tell": 1}, "mean_difference": 0.0333, "mean_absolute_difference_as_percent_of_the_mean_size": 2.1, "mean_absolute_difference_in_changes_between_members_as_percent_of_their_mean_size": 15.7}}}]}